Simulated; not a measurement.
{"formula": "CdBeS2", "space_group": "I-42d", "property": "relaxed structure and formation energy", "method": {"name": "r²SCAN", "program": "dft", "known_error": "On compounds other than oxides and halides in our tests, it missed measured formation enthalpies by 0.06 eV per atom and volumes by 1.6% on average. Its competing phases and elements may have used any of our builds. Put on one zero, their energies agreed within 0.13 meV per atom in nine of ten, but about one magnetic run in fifty ended in another state."}, "notes": ["A learned potential took the relaxation's first steps, and DFT finished it. No distortion of lower symmetry was looked for, except any that an order of spins or orbitals brings, so the crystal may be unstable against one.", "The hull is built from a list of measured and predicted phases of these elements, in the same method. Most of those were relaxed by a learned potential and then loosely by DFT, which in a few left the potential's cell as it was.", "The formation energy is relative to hcp Cd, hcp Be and orthorhombic S₈.", "The gap in r²SCAN is typically 20 to 30% too narrow, by our tests."], "structure": {"cell": {"a": 5.47, "c": 10.183}, "sites": [["Cd", "4a", 0, 0, 0], ["Be", "4b", 0, 0, 0.5], ["S", "8d", 0.3137, 0.25, 0.125]], "relaxed_in": "r²SCAN", "before_relaxation": {"source": "a calculated one from the Alexandria database", "space_group": "I-42d", "cell": {"a": 5.492, "c": 10.238}, "sites": [["Cd", "4a", 0, 0, 0], ["Be", "4b", 0, 0, 0.5], ["S", "8d", 0.316, 0.25, 0.125]]}}, "values": {"formation_energy_eV_per_atom": -0.98, "energy_above_hull_meV_per_atom": 36, "cohesive_energy_eV_per_atom": 3.67, "band_gap_eV": 2.97, "gap_is_direct": true, "least_direct_gap_eV": 2.97, "density_g_per_cm3": 4.04, "volume_Å3_per_atom": 19.04, "magnetic_order": "none", "dimensions_of_bonding": 3, "is_polar": false, "nearest_neighbours_Å": {"Be–S": 2.13, "Cd–S": 2.54}, "neighbours": {"Cd": "4 S at 2.54 Å [CdS₄ tetrahedron, angles 105 to 120°]", "Be": "4 S at 2.13 Å [BeS₄ tetrahedron]", "S": "2 Be at 2.13 Å (123° apart) and 2 Cd at 2.54 Å"}, "shortest_distances_of_other_pairs_Å": {"Cd–Cd": 3.74, "Cd–Be": 3.74, "Be–Be": 3.74}, "lowest_mixture_of_other_formulas": [{"formula": "BeS", "space_group": "F-43m", "share_of_atoms": 0.5, "formation_energy_eV_per_atom": -1.222, "structure_is_from": "the Materials Project"}, {"formula": "CdS", "space_group": "P6_3mc", "share_of_atoms": 0.5, "formation_energy_eV_per_atom": -0.81, "structure_is_from": "the Materials Project"}], "energy_above_that_mixture_meV_per_atom": 36}, "notes_on_the_results": {"notes": ["Through its 4 S, Cd shares corners with 4 Cd (Cd–S–Cd 95°) and 8 Be. Through its 4 S, Be shares corners with 8 Cd and 4 Be (Be–S–Be 123°).", "Another structure of this formula, one built by analogy in space group P-4m2, lies 59 meV per atom above the crystal.", "No moments survive from a start with parallel spins.", "The band gap is direct, at Γ."]}, "run_times": {"relaxation_and_ground_state": ["The learned potential PET-MAD, first guess at the structure, which DFT may not use (8 atoms): 12 s on 4 vCPUs (Intel Xeon).", "r²SCAN single point, 2 runs (8 atoms): 9 s (75 k-points, spin-polarised) and 9 s (245 k-points) on 4 vCPUs (AMD EPYC).", "r²SCAN relaxation (8 atoms, 75 k-points, 5 steps): 6 s on 4 vCPUs (AMD EPYC).", "r²SCAN single point with band energies, 2 runs (8 atoms, 75 k-points): 5 s (bands at 3 k-points) and 12 s (bands at 61 k-points) on 4 vCPUs (AMD EPYC).", "Together these used 3.5 vCPU-minutes."]}}